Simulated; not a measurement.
{"formula": "Cr4GeC2S", "space_group": "P-6m2", "property": "orbital make-up of the electronic states", "method": {"name": "r²SCAN, with Löwdin's projections of the states", "program": "our DFT code", "known_error": "In our tests on 61 crystals, our DFT code and VASP agreed within 0.05 eV on a centre and 1 point on a share nine times in ten, but another choice of orbitals often changes a share by 10 to 60% of itself, and typically moves a centre by 0.1 eV, or by 0.3 for an early metal's d and 0.7 for a metal's p."}, "notes": ["Our DFT code projects the states on free atoms' orbitals, made orthogonal by Löwdin's method, and our own script averages over energy, so counts and shares are approximate.", "A shell's centre is the mean energy of the middle 80% of its filled states, over all its element's atoms, and its marks are the means around their 10% and 90% points. Its count includes its share of the bonds, so a formally empty shell has one too.", "Energies are from the Fermi level, and states are counted down to −17 eV. A shell may have gaps between its marks, so its centre is a mean and needn't be a level. Weight in a distant band can pull a mark far out, and the centre too.", "Densities of states are of both spins, and are converged to about 5%, except beside narrow peaks and in dips. Those at the Fermi level are averaged over about 0.1 eV, so beside a steep edge they take in its tail.", "The rest of the states lies in shells that aren't named, such as most elements' outer s, or in no orbital, as between the atoms. Most metals' empty p shells aren't projected on, so their neighbours' counts and shares take in part of that weight.", "The remaining notes are on the crystal's structure and ground state.", "r²SCAN can give a metal moments that are too large, or that the real one lacks, and can choose the wrong order."], "caution": "The crystal's structure or ground state is in some doubt; see the notes after the results.", "structure": {"cell": {"a": 3.105, "c": 11.324}, "sites": [["Cr", "2g", 0, 0, 0.3551], ["Cr", "2h", "1/3", "2/3", 0.1767], ["Ge", "1a", 0, 0, 0], ["C", "2i", "2/3", "1/3", 0.2617], ["S", "1d", "1/3", "2/3", 0.5]], "relaxed_in": "r²SCAN", "starting_structure": "a calculated one from the Open Quantum Materials Database"}, "values": {"filled_shells": {"Cr 3d": {"electrons_per_atom": 4.9, "centre_eV": -2.82, "lower_mark_eV": -6.7, "upper_mark_eV": -0.8}, "Ge 4s": {"electrons_per_atom": 1.5, "centre_eV": -8.79, "lower_mark_eV": -11.1, "upper_mark_eV": -4.5}, "Ge 4p": {"electrons_per_atom": 2.8, "centre_eV": -3.37, "lower_mark_eV": -7.8, "upper_mark_eV": -0.9}, "C 2p": {"electrons_per_atom": 3.4, "centre_eV": -4.34, "lower_mark_eV": -6.2, "upper_mark_eV": -1.9}, "S 3p": {"electrons_per_atom": 4.6, "centre_eV": -5.18, "lower_mark_eV": -7.4, "upper_mark_eV": -2.1}}, "states_at_the_fermi_level_per_eV_per_atom": 0.32, "mean_states_per_eV_per_atom_in_ranges_from_the_fermi_level": {"−1.5 to 0 eV": 0.61, "−0.3 to 0 eV": 0.27, "0 to 0.3 eV": 0.43, "0 to 1.5 eV": 0.5}, "shares_at_the_fermi_level_percent": {"Cr 3d": 74, "Ge 4p": 16, "C 2p": 4, "S 3p": 2, "Ge 4s": 1, "the rest": 3}, "states_at_the_fermi_level_per_eV_per_atom_of_its_element": {"Cr 3d": 0.47, "Ge 4s": 0.031, "Ge 4p": 0.41, "C 2p": 0.056, "S 3p": 0.039}}, "ground_state": {"method": "r²SCAN", "program": "our DFT code", "energy_above_hull_meV_per_atom": 11, "magnetic_order": "antiferromagnetic", "kind_of_order_is_decided_in_this_method": false}, "notes_on_the_results": {"notes": ["Within 1.5 eV of the Fermi level the density of states, per eV and atom and averaged over about 0.1 eV, is highest (1.23) at −1.15 eV. It stays above half of that from −1.43 to −0.73 eV. Within 1.5 eV of the Fermi level it is lowest (0.25) at −0.20 eV.", "The remaining notes are on the crystal's structure and ground state.", "The magnetic order is undecided, since the lowest states are too close to rank with confidence."]}, "run_times": {"this_property": ["Our DFT code, r²SCAN single point with density of states (16 atoms, 507 k-points, 1,728-point k-mesh for the density of states, spin-polarised): 56 s on 16 vCPUs (AMD EPYC)."]}}